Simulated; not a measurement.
{"formula": "CaMgAl", "space_group": "Amm2", "property": "relaxed structure and formation energy", "method": {"name": "r²SCAN", "program": "dft", "known_error": "On alloys and other crystals with few anions or none in our tests, it missed measured formation enthalpies by 0.05 eV per atom and volumes by 1.5% on average. Its competing phases and elements may have used any of our builds. Put on one zero, their energies agreed within 0.13 meV per atom in nine of ten, but about one magnetic run in fifty ended in another state."}, "notes": ["A learned potential took the relaxation's first steps, and DFT finished it. No distortion of lower symmetry was looked for, except any that an order of spins or orbitals brings, so the crystal may be unstable against one.", "The hull is built from a list of measured and predicted phases of these elements, in the same method. Most of those were relaxed by a learned potential and then loosely by DFT, which in a few left the potential's cell as it was.", "The states at the Fermi level are averaged over about 0.1 eV.", "A label such as Ca1 counts that element's sites, in the structure's order.", "The formation energy is relative to fcc Ca, hcp Mg and fcc Al."], "values": {"formation_energy_eV_per_atom": -0.221, "energy_above_hull_meV_per_atom": 26, "cohesive_energy_eV_per_atom": 2.68, "band_gap_eV": 0.0, "states_at_fermi_level_per_eV_per_atom": 0.49, "unenhanced_sommerfeld_coefficient_mJ_per_K2_per_mol_of_atoms": 1.15, "density_g_per_cm3": 2.08, "volume_Å3_per_atom": 24.31, "magnetic_order": "none", "dimensions_of_bonding": 3, "is_polar": true, "nearest_neighbours_Å": {"Al–Al": 2.84, "Mg–Al": 2.89, "Ca–Al": 3.35, "Ca–Ca": 3.37}, "neighbours": {"Ca1": "5 Al (3 at 3.35 and 2 at 3.50 Å), 7 Mg (2 at 3.47, 4 at 3.50 and 1 at 3.52 Å) and 4 Ca (2 at 3.63, 1 at 3.66 and 1 at 3.72 Å)", "Ca2": "4 Ca (1 at 3.37, 2 at 3.63 and 1 at 3.66 Å), 7 Al at 3.40 to 3.51 Å and 5 Mg (1 at 3.42, 2 at 3.50 and 2 at 3.53 Å)", "Mg1": "4 Al (2 at 2.89, 1 at 2.92 and 1 at 3.03 Å), 2 Mg at 3.06 Å and 6 Ca at 3.42 to 3.52 Å [icosahedron]", "Mg2": "2 Al at 2.91 and 3.02 Å, 4 Mg (1 at 2.92, 1 at 3.01 and 2 at 3.06 Å) and 6 Ca (4 at 3.50 and 2 at 3.53 Å) [icosahedron]", "Al1": "6 Mg (2 at 2.91, 2 at 3.02 and 2 at 3.03 Å) and 6 Ca (4 at 3.50 and 2 at 3.51 Å) [icosahedron]", "Al2 and Al3": "4 Al at 2.84 to 3.09 Å, 2 Mg at 2.89 to 2.92 Å and 6 Ca at 3.35 to 3.43 Å [icosahedron]"}, "lowest_mixture_of_other_formulas": [{"formula": "CaAl2", "space_group": "Fd-3m", "share_of_atoms": 0.5, "formation_energy_eV_per_atom": -0.363, "structure_is_from": "the Materials Project"}, {"formula": "CaMg2", "space_group": "P6_3/mmc", "share_of_atoms": 0.5, "formation_energy_eV_per_atom": -0.131, "structure_is_from": "the Materials Project"}], "energy_above_that_mixture_meV_per_atom": 26}, "structure": {"cell": {"a": 9.568, "b": 5.933, "c": 10.277}, "sites": [["Ca", "4c", 0.1944, 0, 0], ["Ca", "4c", 0.3237, 0, 0.3353], ["Mg", "4c", 0.2613, 0, 0.6633], ["Mg", "4d", 0, 0.2464, 0.2514], ["Al", "2a", 0, 0, 0.4962], ["Al", "2b", 0.5, 0, 0.8401], ["Al", "4e", 0.5, 0.2396, 0.0803]], "relaxed_in": "r²SCAN", "before_relaxation": {"source": "a calculated one from the Alexandria database", "space_group": "Amm2", "cell": {"a": 9.585, "b": 5.918, "c": 10.348}, "sites": [["Ca", "4c", 0.1921, 0, 0], ["Ca", "4c", 0.3214, 0, 0.3354], ["Mg", "4c", 0.2592, 0, 0.6632], ["Mg", "4d", 0, 0.2461, 0.2518], ["Al", "2a", 0, 0, 0.4958], ["Al", "2b", 0.5, 0, 0.8396], ["Al", "4e", 0.5, 0.24, 0.0802]]}}, "notes_on_the_results": {"notes": ["Another structure of this formula, one from Alexandria in space group Imma, lies 9 meV per atom above the crystal.", "No lower state came from starting with parallel or opposed spins."]}, "run_times": {"relaxation_and_ground_state": ["The learned potential PET-MAD, first guess at the structure, which DFT may not use (12 atoms): 10 s on 4 vCPUs (AMD EPYC).", "r²SCAN single point, 5 runs (12 atoms): from 13 s (120 k-points, light settings) to 32 s (32 k-points, spin-polarised) on 4 vCPUs (AMD EPYC), summing to 2.1 min.", "r²SCAN single point, 5 runs: from 10 s (12 atoms, 320 k-points) to 18 s (24 atoms, 60 k-points, spin-polarised, light settings) on 16 vCPUs (AMD EPYC), summing to 68 s.", "r²SCAN relaxation, 2 runs (12 atoms): 14 s (128 k-points, 5 steps) and 18 s (320 k-points, 4 steps) on 16 vCPUs (AMD EPYC).", "r²SCAN single point with band energies (12 atoms, 180 k-points, bands at 178 k-points): 23 s on 16 vCPUs (AMD EPYC).", "Together these used 42 vCPU-minutes."]}}